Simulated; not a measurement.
{"formula": "Zr2Pd9In", "space_group": "P4/mmm", "property": "plasma frequency and Fermi velocity", "method": {"name": "r²SCAN", "program": "The DFT code and BoltzTraP2 26.3.1", "known_error": "In our tests on 28 metals, its plasma frequencies missed the measured ones by 13% in the median and were mostly too high, most of all in the magnets Fe and FeSn, at 1.7 and 2.6 times the measured."}, "notes": ["BoltzTraP2 interpolated the bands from 126 irreducible k-points. The sums over the Fermi surface are at 300 K, without spin–orbit coupling. The plasma frequency is Drude's, unscreened. All electrons are taken to have one mean free path λ, which isn't calculated. Correlations that make electrons heavier are left out."], "values": {"plasma_frequency_eV": 3.05, "rms_fermi_velocity_1e5_m_per_s": 5.18, "resistivity_times_mean_free_path_1e-16_ohm_m2": 29.6, "lowest_plasma_frequency_eV": 2.79, "highest_plasma_frequency_eV": 3.17, "resistivity_times_mean_free_path_along_best_axis_1e-16_ohm_m2": 26.7, "resistivity_times_mean_free_path_along_worst_axis_1e-16_ohm_m2": 37.5}, "structure": {"cell": {"a": 3.999, "c": 11.997}, "sites": [["Zr", "2g", 0, 0, 0.3301], ["Pd", "1c", 0.5, 0.5, 0], ["Pd", "2e", 0, 0.5, 0.5], ["Pd", "2h", 0.5, 0.5, 0.3343], ["Pd", "4i", 0, 0.5, 0.1697], ["In", "1a", 0, 0, 0]], "relaxed_in": "r²SCAN", "starting_structure": "a calculated one from the Alexandria database"}, "ground_state": {"method": "r²SCAN", "program": "dft", "energy_above_hull_meV_per_atom": 0, "magnetic_order": "none"}, "notes_on_the_results": {"notes": ["The plasma frequency is 3.17 eV in the ab plane and 2.79 along c, with a root mean square of 3.05. On their own k-mesh, these sums have 0.21 states per eV and atom at the Fermi level.", "The resistivity times λ is 26.7 × 10⁻¹⁶ Ω m² in the ab plane and 37.5 along c, with a harmonic mean of 29.6."]}, "run_times": {"this_property": ["r²SCAN single point with band energies (12 atoms, 256 k-points, bands at 50 k-points): 23 s on 4 vCPUs (Intel Xeon).", "r²SCAN single point with band energies, 2 runs (12 atoms, 256 k-points): 10 s (bands at 126 k-points) and 23 s (bands at 320 k-points) on 16 vCPUs (AMD EPYC).", "BoltzTraP2, band interpolation and Boltzmann transport, 2 runs (12 atoms): 6 s (8 bands, 50 irreducible k-points) and 6 s (9 bands, 126 irreducible k-points) on 4 vCPUs (AMD EPYC).", "Together these used 11 vCPU-minutes."]}}